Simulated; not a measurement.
{"formula": "Ba2CuO2Br", "space_group": "R-3m", "property": "lattice thermal conductivity", "of": {"temperature_K": 600}, "method": {"name": "the phonons' Boltzmann equation with three-phonon, four-phonon and isotope scattering, and wave-like tunnelling between branches, on forces from r²SCAN+rVV10", "program": "The DFT code, phono3py 4.13 and FourPhonon 1.3, with our own scripts for the force constants", "known_error": "In our tests near 300 K, some in PBEsol, crystals that were too anharmonic for this method or had imaginary modes came out at 0.3 to 4 times the measured value."}, "notes": ["Wavevectors q are in the reciprocal axes of the conventional cell.", "The remaining notes are on the crystal's structure and ground state.", "r²SCAN+rVV10 puts Cu's and Ag's filled d levels too high, so such a compound's gap is typically 0.8 to 1.5 eV too narrow, and can close."], "caution": "Some of these results are doubtful; see the notes after them.", "values": {"conductivity_W_per_m_K": null}, "structure": {"cell": {"a": 4.287, "c": 29.032}, "sites": [["Ba", "6c", 0, 0, 0.2484], ["Cu", "3a", 0, 0, 0], ["O", "6c", 0, 0, 0.0615], ["Br", "3b", 0, 0, 0.5]], "relaxed_in": "r²SCAN+rVV10", "starting_structure": "a measured one from the Crystallography Open Database"}, "ground_state": {"method": "r²SCAN+rVV10", "program": "dft", "energy_above_hull_meV_per_atom": 0, "magnetic_order": "none"}, "notes_on_the_results": {"notes": ["The conductivity isn't settled, since in displacements as large as thermal motion's at 600 K the cubic forces are 30.5% of the harmonic ones, and we trust force constants of the lattice at rest only up to 30%. Its phonons' widths are on average 4.9% of their frequencies. The fitted force constants give no imaginary phonon.", "The solution itself came to 2.13 W/(m K), as a mean over directions. That and the figures below may be far off, and count as no values. In our tests, crystals that were too anharmonic mostly came out at 0.4 to 0.9 times their measured conductivities, but CuI at 4 times. The force constants were fitted to the forces in 124 randomly displaced supercells, with Born charges found by perturbation theory with r²SCAN.", "By direction, the solution came to 2.22 W/(m K) in the plane of a and b, and 1.93 along c.", "The heat capacity is 1.56 MJ/(m³ K). In displacements as large as classical thermal motion's, the cubic forces are 31% of the harmonic ones. The strongest bonds set that figure, which says little of a loosely held atom. Over all the modes, most of which carry little heat, the phonons' widths are on average 4.9% of their frequencies, and would be 3.3% without four-phonon scattering. Four-phonon collisions make 22% of the scattering of those that carry the heat.", "Half of the heat is carried by phonons below 49 cm⁻¹, and nine tenths below 89, in a spectrum that reaches 688 and whose widest gap runs from 368 to 584. Half is carried by free paths of over 9.6 nm, in modes that hold 4.4% of the heat capacity. Half is carried by phonons that are faster than 1.9 km/s, and half by those that live longer than 4.8 ps. These medians follow whichever modes still carry the heat, so more scattering can raise them.", "By frequency, in steps of 20 cm⁻¹ from zero, the shares of the heat are 14, 22, 29, 21, 7, 1 and 1%, with 5% above 140. By branch, counted from the lowest at each wavevector, the first 6 carry 23, 23, 22, 13, 7 and 3%, and the other 12 together 9%.", "These are the 8 modes with the largest shares of the heat on this mesh of 2,025 wavevectors, each with its number of equivalent wavevectors, its frequency, speed and lifetime, and their joint share: branch 2 at q = (1/15, 0, 1/3), ×6, 13 cm⁻¹, 1.9 km/s, 83 ps, 2.1%; branch 1 at q = (1/15, 0, 1/3), ×6, 10 cm⁻¹, 1.5 km/s, 130 ps, 1.9%; branch 3 at q = (1/15, 0, 0), ×6, 23 cm⁻¹, 3.9 km/s, 14 ps, 1.8%; branch 3 at q = (0, 1/15, 1/3), ×6, 25 cm⁻¹, 3.5 km/s, 20 ps, 1.6%; branch 2 at q = (1/15, 0, 0), ×6, 11 cm⁻¹, 1.9 km/s, 42 ps, 1.4%; branch 1 at q = (1/15, 1/15, 1/3), ×12, 17 cm⁻¹, 1.9 km/s, 33 ps, 1.3%; branch 3 at q = (0, 0, 1/3), ×2, 15 cm⁻¹, 3.9 km/s, 50 ps, 1.3%; branch 1 at q = (0, 1/15, 2/3), ×6, 18 cm⁻¹, 2.0 km/s, 56 ps, 1.2%. The modes nearest Γ also stand for the longer waves that the mesh misses, so their shares, and those of the lowest frequencies, depend on the mesh. The four-phonon rates are sampled at random, so the lifetime and share of a mode that is scattered mostly that way can be far off.", "It would be 33% higher without four-phonon scattering, the same with one isotope of each element, and 2% lower by relaxation times, which treat every collision as resisting the flow. Tunnelling between modes gives 8% of it, or 0.17 W/(m K), which is left out of the shares of the heat above. Our own correction for the longest sound waves, which phono3py's mesh samples poorly, gives 5% of the conductivity. In grains of 100 nm, whose walls scatter every phonon, it is 1.80 W/(m K), or 85% as much. Of the heat in those grains, tunnelling aside, half is carried below 53 cm⁻¹ and nine tenths below 93, and the lowest three branches carry 64%. With the bulk crystal's tunnelling, the conductivity within such a grain is 1.91 W/(m K) along a, 1.91 along b and 1.59 along c. Tunnelling isn't calculated again for the mean values without four-phonon scattering, with one isotope of each element and in grains, but is held at 0.17 W/(m K).", "By the fitted force constants, the lowest optical mode at Γ is 47 cm⁻¹, moving the atoms mostly perpendicular to c, with 90% of its kinetic energy on Ba; and the lowest mode of the waves that double the cell, at q = (0, 0, 3/2), is 26 cm⁻¹, moving the atoms mostly perpendicular to c, with 68% of its kinetic energy on Ba and 24% on Br. Under 40 cm⁻¹ the fit can be off by tens of cm⁻¹, and can hide a weak instability.", "At 600 K its phonons are strongly damped. Heat then also shifts their frequencies, which is left out, and can change the value by a third or more.", "A separate calculation of its harmonic spectrum, by frozen waves, found no imaginary mode at its own wavevectors."]}, "run_times": {"this_property": ["Drawing of randomly displaced supercells: 1 s on 4 vCPUs (AMD EPYC).", "r²SCAN+rVV10 single point, 106 runs: from 11 s (18 atoms, 2×2×2 k-mesh) to 25 s (30 atoms, 6 k-points) on 4 vCPUs (AMD EPYC), summing to 31 min.", "r²SCAN+rVV10 single point, 22 runs (30 atoms): from 9 s (2×2×2 k-mesh) to 13 s (8 k-points) on 16 vCPUs (AMD EPYC), summing to 3.8 min.", "r²SCAN DFPT permittivity and Born charges with their ground state (6 atoms, 100 k-points, further k-points of its own for the field's response): 23 s on 4 vCPUs (AMD EPYC).", "phono3py and FourPhonon, phonon Boltzmann transport with three-phonon scattering and randomly sampled four-phonon processes, after a fit of force constants to given forces (6 atoms, 2,025 three-phonon q-points): 2.9 min on 16 vCPUs (Intel Xeon).", "Together these used 3.8 vCPU-hours."]}}